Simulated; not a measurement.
{"formula": "Na2SeO3", "space_group": "P2_1/c", "property": "Bader charges", "method": {"name": "r²SCAN, with Bader's analysis of the density", "program": "our DFT code", "known_error": "In our tests on over 100 crystals, our DFT code's and VASP's mean charges of an element differed by 0.01 e in the median, and by about 0.3 e at most, in perchlorates, where our DFT code's match a calculation with all the electrons."}, "notes": ["A Bader charge is not an oxidation state: in a salt it's usually smaller, and in an alloy it also counts how the atoms share the space.", "Our own script averages the atoms' charges, and gives any maximum of the density on a bond between two like atoms of a non-metal or metalloid to those atoms.", "The remaining notes are on the crystal's structure and ground state.", "The gap in r²SCAN is typically 20 to 30% too narrow, by our tests."], "values": {"mean_charges_e": {"Na": 0.88, "Se": 1.99, "O": -1.25}, "mean_basin_volumes_Å3": {"Na": 8.5, "Se": 15.2, "O": 16.7}}, "structure": {"cell": {"a": 4.865, "b": 9.942, "c": 6.816, "beta": 91.17}, "sites": [["Na", "4e", 0.2395, 0.087, 0.1497], ["Na", "4e", 0.2576, 0.7468, 0.0884], ["Se", "4e", 0.2761, 0.0836, 0.6872], ["O", "4e", 0.2181, 0.21, 0.8526], ["O", "4e", 0.2531, 0.558, 0.3302], ["O", "4e", 0.3779, 0.5995, 0.837]], "relaxed_in": "r²SCAN", "starting_structure": "a measured one from the Crystallography Open Database"}, "ground_state": {"method": "r²SCAN", "program": "our DFT code", "energy_above_hull_meV_per_atom": 0, "magnetic_order": "none"}, "run_times": {"this_property": ["Our DFT code, r²SCAN single point with Bader charges (24 atoms, 120 k-points): 13 s on 16 vCPUs (AMD EPYC)."]}}